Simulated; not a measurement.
{"formula": "Ca8Rh2Pt", "space_group": "Cm", "property": "electric field gradients and quadrupole couplings", "method": {"name": "r²SCAN", "program": "dft", "known_error": "These runs use's own PAW data, which differ from the ground state's."}, "notes": ["The gradients are for atoms at rest. Vzz is the tensor's principal value of largest size. A coupling is the size of eQVzz/h, for the isotope's tabulated quadrupole moment Q (Stone, IAEA, INDC(NDS)-0833, 2021). A site's number counts its element's sites in the structure's order.", "Spin–orbit coupling is left out, which can move the gradients at and beside Pt. In our tests it moved some heavy elements' by next to nothing, and Bi's in Bi₂Se₃ by over half.", "We haven't compared a gradient at Pt with measurement, so the known error doesn't cover it."], "caution": "Some of these results are doubtful; see the notes after them.", "structure": {"cell": {"a": 8.582, "b": 12.827, "c": 6.234, "beta": 109.56}, "sites": [["Ca", "2a", 0, 0, 0], ["Ca", "2a", 0.2838, 0, 0.603], ["Ca", "4b", 0.1307, 0.2901, 0.7841], ["Ca", "4b", 0.3469, 0.3665, 0.3778], ["Ca", "4b", 0.4317, 0.1362, 0.1803], ["Rh", "4b", 0.1497, 0.1857, 0.3121], ["Pt", "2a", 0.6334, 0, 0.9901]], "relaxed_in": "r²SCAN", "starting_structure": "a calculated one from the Alexandria database"}, "values": {"sites": {"Ca1": {"Vzz_1e21_V_per_m2": 1.53, "asymmetry": 0.47, "isotope": "43Ca", "quadrupole_coupling_size_MHz": 1.51, "highest_NQR_line_MHz": 0.317}, "Ca2": {"Vzz_1e21_V_per_m2": 2.42, "asymmetry": 0.21, "isotope": "43Ca", "quadrupole_coupling_size_MHz": 2.39, "highest_NQR_line_MHz": 0.51}, "Ca3": {"Vzz_1e21_V_per_m2": -2.58, "asymmetry": 0.72, "isotope": "43Ca", "quadrupole_coupling_size_MHz": 2.55, "highest_NQR_line_MHz": 0.515}, "Ca4": {"Vzz_1e21_V_per_m2": 1.59, "asymmetry": 0.52, "isotope": "43Ca", "quadrupole_coupling_size_MHz": 1.56, "highest_NQR_line_MHz": 0.326}, "Ca5": {"Vzz_1e21_V_per_m2": 3.21, "asymmetry": 0.62, "isotope": "43Ca", "quadrupole_coupling_size_MHz": 3.17, "highest_NQR_line_MHz": 0.652}, "Rh": {"Vzz_1e21_V_per_m2": -6.3, "asymmetry": 0.15}, "Pt": {"Vzz_1e21_V_per_m2": 9.12, "asymmetry": 0.53, "Vzz_axis": "along b"}}}, "ground_state": {"method": "r²SCAN", "program": "dft", "energy_above_hull_meV_per_atom": 74, "magnetic_order": "none"}, "notes_on_the_results": {"notes": ["By Löwdin's projections in the DFT code, Pt's d orbitals hold 9.24 electrons, and dxy + dx²−y² − (dxz + dyz)/2 − dz² is +0.01, with z along the axis of Vzz. These counts move charge from anions to cations, so they compare only between sites with like neighbours, and to about 0.03 electron. A positive imbalance makes Vzz more positive, but uneven p orbitals, which aren't counted, often outweigh it.", "The gradient at Pt is what is left of large parts that cancel.", "At Ca1, Ca2, Ca3, Ca4, Ca5 and Rh, a coarser mesh of k-points may change the gradient by up to a quarter, or by 0.04 × 10²¹ V/m² where it is small."]}, "run_times": {"this_property": ["r²SCAN single point with electric field gradients (11 atoms, 576 k-points): 3.2 min on 4 vCPUs (Intel Xeon).", "r²SCAN single point with electric field gradients on a coarser k-mesh as a check (11 atoms, 288 k-points): 93 s on 4 vCPUs (Intel Xeon).", "r²SCAN single point (11 atoms, 288 k-points): 25 s on 16 vCPUs (AMD EPYC).", "Together these used 26 vCPU-minutes."]}}